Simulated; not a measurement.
{"formula": "AgAsSe", "space_group": "P2_1", "property": "phonon spectrum", "method": {"name": "harmonic phonons by finite displacements in r²SCAN", "program": "Our DFT code for the forces and phonopy 4.13 for the interpolation, with our own scripts for the force constants and sums", "known_error": "In our tests of r²SCAN, 11 of 136 crystals with a measured structure had an imaginary mode, and in 7 crystals whose lowest mode was at 20i to 73i cm⁻¹, VASP's lay within 9 cm⁻¹ of it."}, "notes": ["The force constants are from frozen waves at 8 distinct wavevectors, on a superlattice that is at least 7 Å across. The softest waves were calculated again with more k-points.", "The electrons are smeared by 0.15 eV, which weakens any anomaly that comes from the Fermi surface.", "The zone's boundary is listed only where a wave doubles the cell.", "In a metal an imaginary mode can depend on the functional: in our test on a compound without moments, one of about 70i cm⁻¹ in r²SCAN was a real 75 in PBEsol.", "The k-points can move a metal's low modes far: in our tests a denser mesh raised one by half in one metal, and made a large imaginary one real in another.", "The dispersion's lines are in the reciprocal axes of the conventional cell, and run from Γ up to the wave that doubles the primitive cell. A point with * is interpolated, which is least sure for the lowest branches, and can make a real mode imaginary. On a superlattice under 10 Å across, a low mode with * can be off by half or more, as one was in our test of HfVGe.", "A negative frequency is an imaginary one.", "Wavevectors q are in the reciprocal axes of the conventional cell.", "The remaining notes are on the crystal's structure and ground state.", "r²SCAN puts Cu's and Ag's filled d levels too high, so such a compound's gap is typically 0.6 to 1.1 eV too narrow, and can close."], "caution": "Some of these results are doubtful; see the notes after them.", "values": {"has_imaginary_modes": true, "most_imaginary_frequency_cm-1": -19, "most_imaginary_at": "q = (1/2, 0, 1/2)", "highest_frequency_cm-1": 268, "optical_frequencies_at_gamma_cm-1": [25, 46, 53, 62, 63, 86, 92, 100, 132, 197, 200, 209, 232, 235, 268], "frequencies_at_zone_boundary_cm-1": {"q = (1/2, 0, 1/2)": [-19, 15, 28, 38, 54, 62, 70, 84, 86, 109, 144, 146, 181, 183, 211, 229, 243, 266], "q = (1/2, 0, 0)": [-17, 23, 32, 43, 47, 59, 64, 83, 96, 101, 141, 147, 178, 187, 212, 234, 238, 262], "q = (0, 1/2, 0)": [-12, -12, 36, 36, 70, 70, 94, 94, 106, 106, 126, 126, 193, 193, 217, 217, 238, 238], "q = (0, 1/2, 1/2)": [9, 9, 34, 34, 63, 63, 97, 97, 105, 105, 128, 128, 193, 193, 213, 213, 239, 239], "q = (1/2, 1/2, 0)": [16, 16, 54, 54, 72, 72, 86, 86, 110, 110, 148, 148, 176, 176, 214, 214, 239, 239], "q = (1/2, 1/2, 1/2)": [16, 16, 56, 56, 74, 74, 87, 87, 106, 106, 150, 150, 176, 176, 211, 211, 240, 240], "q = (0, 0, 1/2)": [17, 20, 34, 39, 46, 48, 69, 79, 82, 92, 107, 113, 198, 200, 208, 226, 254, 267]}, "dispersion_cm-1": {"(ζ, 0, 0)": {"ζ = 0": [0, 0, 0, 25, 46, 53, 62, 63, 86, 92, 100, 132, 197, 200, 209, 232, 235, 268], "ζ = 1/8*": [-9, 8, 20, 36, 43, 53, 62, 68, 86, 96, 102, 133, 196, 198, 209, 232, 236, 267], "ζ = 1/4*": [-10, 15, 30, 40, 44, 55, 62, 79, 88, 103, 111, 136, 191, 195, 211, 233, 237, 265], "ζ = 3/8*": [-15, 21, 32, 43, 45, 59, 63, 83, 92, 104, 129, 144, 183, 190, 212, 234, 238, 263], "ζ = 1/2": [-17, 23, 32, 43, 47, 59, 64, 83, 96, 101, 141, 147, 178, 187, 212, 234, 238, 262]}, "(0, ζ, 0)": {"ζ = 0": [0, 0, 0, 25, 46, 53, 62, 63, 86, 92, 100, 132, 197, 200, 209, 232, 235, 268], "ζ = 1/8*": [-8, 16, 20, 35, 44, 58, 62, 68, 87, 97, 103, 131, 196, 199, 211, 233, 234, 263], "ζ = 1/4*": [5, 8, 30, 44, 46, 65, 68, 88, 90, 109, 110, 128, 195, 196, 214, 231, 234, 251], "ζ = 3/8*": [-11, 5, 32, 41, 62, 70, 78, 96, 102, 110, 120, 127, 193, 194, 215, 223, 236, 242], "ζ = 11/24*": [-12, -10, 34, 38, 69, 71, 89, 99, 103, 108, 125, 127, 193, 193, 216, 218, 237, 239], "ζ = 1/2": [-12, -12, 36, 36, 70, 70, 94, 94, 106, 106, 126, 126, 193, 193, 217, 217, 238, 238]}, "(0, 0, ζ)": {"ζ = 0": [0, 0, 0, 25, 46, 53, 62, 63, 86, 92, 100, 132, 197, 200, 209, 232, 235, 268], "ζ = 1/8*": [6, 10, 18, 25, 48, 52, 60, 65, 86, 92, 100, 130, 197, 200, 209, 229, 240, 268], "ζ = 1/4*": [12, 18, 24, 32, 49, 55, 57, 67, 87, 92, 101, 125, 198, 200, 208, 226, 247, 267], "ζ = 3/8*": [16, 20, 30, 38, 46, 51, 67, 71, 86, 92, 104, 118, 198, 200, 208, 226, 252, 267], "ζ = 1/2": [17, 20, 34, 39, 46, 48, 69, 79, 82, 92, 107, 113, 198, 200, 208, 226, 254, 267]}}, "density_of_states": {"bin_width_cm-1": 20, "percent_of_modes": [7, 8, 11, 11, 10, 10, 6, 3, 1, 10, 7, 8, 6, 1], "percent_imaginary": 1.3}, "mean_frequency_cm-1": null, "zero_point_energy_meV_per_atom": null, "vibrational_entropy_J_per_K_mol_atoms": null, "isochoric_heat_capacity_J_per_K_mol_atoms": null}, "structure": {"cell": {"a": 4.782, "b": 3.822, "c": 7.853, "beta": 90.83}, "sites": [["Ag", "2a", 0.1452, 0, 0.3898], ["As", "2a", 0.329, 0.1382, 0.9854], ["Se", "2a", 0.3526, 0.2912, 0.6868]], "relaxed_in": "r²SCAN", "starting_structure": "a calculated one from the Alexandria database"}, "ground_state": {"method": "r²SCAN", "program": "our DFT code", "energy_above_hull_meV_per_atom": 84, "magnetic_order": "none"}, "notes_on_the_results": {"notes": ["There are imaginary modes at 3 of the 8 wavevectors that were calculated. The lowest calculated mode is 19i cm⁻¹ at q = (1/2, 0, 1/2). It has 76% of its kinetic energy on Ag and 17% on Se. Ag moves furthest. So the crystal, as calculated, would probably distort at 0 K, unless zero-point motion prevents it. Heat can make such a structure stable, which harmonic phonons can't show.", "The sums over the modes don't count as values, since they need every mode to be real. With every imaginary mode, which is 1.3% of all, taken as a real one of the same size, the sums over the zone give a mean frequency of 120 cm⁻¹, a zero-point energy of 22.4 meV per atom, and at 298 K an entropy of 46.4 and a heat capacity of 24.0 J/(K·mol of atoms). The lowest gap in the spectrum runs from 150 to 175 cm⁻¹.", "It's calculated as a metal, without LO–TO splitting, so if the real crystal has a gap, the top of each band of modes may be too low.", "The remaining notes are on the crystal's structure and ground state.", "Another structure of this formula, one from the Materials Project in space group Pnma, lies 53 meV per atom below the crystal."]}, "run_times": {"this_property": ["Our DFT code, r²SCAN single point (6 atoms, 640 k-points): 54 s on 4 vCPUs (AMD EPYC).", "Our DFT code, r²SCAN single point, 145 runs: from 16 s (6 atoms, 640 k-points) to 2.5 min (12 atoms, 720 k-points) on 16 vCPUs (AMD EPYC), summing to 2.8 h.", "phonopy, phonon spectrum and thermal properties from given force constants (6 atoms): 2 s on 4 vCPUs (AMD EPYC).", "phonopy, phonon density of states from given force constants (6 atoms): 2 s on 4 vCPUs (AMD EPYC).", "phonopy, phonon dispersion from given force constants (6 atoms): 2 s on 4 vCPUs (AMD EPYC).", "Together these used 44 vCPU-hours."]}}